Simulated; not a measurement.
{"material": "amorphous Mg₀.₆Al₀.₄O₁.₂ on 4H-SiC", "family": "amorphous insulators on GaN and silicon carbide", "design": {"channel": "4H-SiC", "host": "Mg", "guest": "Al", "share": 0.4, "nitrogen": 0}, "what": "one periodic stack of amorphous Mg₀.₆Al₀.₄O₁.₂ and 4H-SiC(0001), with two interfaces", "formula": "Al22Mg33C120H24O78Si120", "method": "Quenched from the melt with the learned potential PET-MAD, and partly relaxed in r²SCAN with the channel's inner planes held. The barriers use this stack's line-up, HSE06 edges for the channel, and dielectric-dependent PBE0 edges for the vibrating glass. The channel is two mirrored halves, whose backs are capped with hydrogen and face each other across a gap.", "check_against_measurements": {"summary": "Barriers for holes were compared with 18 photoemission values from three groups, mostly of simple oxides on GaN. A change of insulator within one group's values was 0.63 eV off, against 1.03 eV for predicting no change, but among the metal oxides alone it was hardly better than predicting no change. Barriers for electrons failed the same check (1.6 eV off, no better than no change), and oxynitrides, the interface's own dipole and the other properties are unchecked.", "properties": {"barrier for holes": {"bar": "missed, with an error in a change of 0.63 eV, where 0.5 was allowed and predicting no change gives 1.03", "least_change_taken_as_resolved": "0.65 eV"}}, "failed": {"barrier for electrons": "an error in a change of 1.63 eV, against a bar of 0.50 and 1.60 for predicting no change"}}, "known_limit": "Against 12 measured cases on GaN and SiC, ten of this method's conduction edges were within about 0.8 eV, as often high as low. MgO's was about 3 eV too low, and that of an oxide of Al and Ti 1.5 eV too high. So a change in the barrier for electrons between insulators was no better than predicting none.", "caveats": ["By our own rule, a cell is partly crystallised if its cations' strongest Bragg peak is over half a perfect crystal's. Glassy ones have 0.15 to 0.4 of it, and some lie between.", "The hybrid's gaps of these glasses can miss those of real films by about 2 eV either way. Silica's is 9.9 eV against a measured 8.9 (Afanas'ev and Stesmans, 2000), and MgO's barriers on GaN are 2.3 eV for holes and 0.1 for electrons, against a measured 1.2 and 2.8 (Supardan and colleagues, 2019)."], "why_null": "On GaN, this method put the conduction edge about 3 eV too low for MgO, and 1.5 eV too high for an oxide of Al and Ti, so it gives no barrier for electrons for insulators like those.", "quench_ps": 13.8, "partly_crystallised": false, "strongest_bragg_peak_of_the_cations": 0.261, "barriers_ev": {"electrons": null, "holes": 3.917}, "r2scan_gap_at_one_k_point_ev": 1.8, "largest_force_left_ev_angstrom": 0.053, "structure_from_learned_potential": {"lattice_angstrom": [[9.228, 5.328, 0.0], [-9.228, 5.328, 0.0], [0.0, 0.0, 45.247]], "sites_fractional": [["Si", 0.9977, 0.5054, 0.6055], ["Si", 0.1648, 0.838, 0.6044], ["Si", 0.998, 0.0022, 0.6046], ["Si", 0.1673, 0.3408, 0.6055], ["Si", 0.3324, 0.6691, 0.606], ["Si", 0.3332, 0.1682, 0.6061], ["Si", 0.4958, 0.5034, 0.6065], ["Si", 0.6678, 0.8397, 0.606], ["Si", 0.4971, 0.0039, 0.606], ["Si", 0.6691, 0.3402, 0.6061], ["Si", 0.8343, 0.6707, 0.6044], ["Si", 0.8318, 0.1684, 0.6054], ["C", 0.1664, 0.6702, 0.5921], ["C", 0.3325, 0.0029, 0.5913], ["C", 0.1666, 0.1712, 0.5925], ["C", 0.3325, 0.5041, 0.5913], ["C", 0.4993, 0.837, 0.5927], ["C", 0.4995, 0.3371, 0.593], ["C", 0.6651, 0.6698, 0.5926], ["C", 0.8328, 0.0033, 0.5913], ["C", 0.6652, 0.1698, 0.5923], ["C", 0.8332, 0.5042, 0.591], ["C", 0.999, 0.837, 0.5907], ["C", 0.9986, 0.3373, 0.5923], ["Si", 0.1666, 0.667, 0.55], ["Si", 0.3334, 0.0006, 0.5498], ["Si", 0.1668, 0.1676, 0.5502], ["Si", 0.3333, 0.5007, 0.5499], ["Si", 0.4998, 0.8339, 0.5504], ["Si", 0.4999, 0.334, 0.5505], ["Si", 0.6661, 0.667, 0.5503], ["Si", 0.833, 0.0003, 0.5497], ["Si", 0.6662, 0.1671, 0.5503], ["Si", 0.8332, 0.5005, 0.5497], ["Si", 0.9998, 0.8338, 0.5494], ["Si", 0.9997, 0.334, 0.5501], ["C", 0.1667, 0.5, 0.5362], ["C", 0.3333, 0.8333, 0.5362], ["C", 0.1667, 1.0, 0.5362], ["C", 0.3333, 0.3333, 0.5362], ["C", 0.5, 0.6667, 0.5362], ["C", 0.5, 0.1667, 0.5362], ["C", 0.6667, 0.5, 0.5362], ["C", 0.8333, 0.8333, 0.5362], ["C", 0.6667, 1.0, 0.5362], ["C", 0.8333, 0.3333, 0.5362], ["C", 0.0, 0.6667, 0.5362], ["C", 0.0, 0.1667, 0.5362], ["Si", 0.1667, 0.5, 0.4944], ["Si", 0.3333, 0.8333, 0.4944], ["Si", 0.1667, 1.0, 0.4944], ["Si", 0.3333, 0.3333, 0.4944], ["Si", 0.5, 0.6667, 0.4944], ["Si", 0.5, 0.1667, 0.4944], ["Si", 0.6667, 0.5, 0.4944], ["Si", 0.8333, 0.8333, 0.4944], ["Si", 0.6667, 1.0, 0.4944], ["Si", 0.8333, 0.3333, 0.4944], ["Si", 0.0, 0.6667, 0.4944], ["Si", 0.0, 0.1667, 0.4944], ["C", 0.1667, 0.6667, 0.4804], ["C", 0.3333, 0.0, 0.4804], ["C", 0.1667, 0.1667, 0.4804], ["C", 0.3333, 0.5, 0.4804], ["C", 0.5, 0.8333, 0.4804], ["C", 0.5, 0.3333, 0.4804], ["C", 0.6667, 0.6667, 0.4804], ["C", 0.8333, 0.0, 0.4804], ["C", 0.6667, 0.1667, 0.4804], ["C", 0.8333, 0.5, 0.4804], ["C", 0.0, 0.8333, 0.4804], ["C", 0.0, 0.3333, 0.4804], ["Si", 0.1667, 0.6667, 0.4387], ["Si", 0.3333, 0.0, 0.4387], ["Si", 0.1667, 0.1667, 0.4387], ["Si", 0.3333, 0.5, 0.4387], ["Si", 0.5, 0.8333, 0.4387], ["Si", 0.5, 0.3333, 0.4387], ["Si", 0.6667, 0.6667, 0.4387], ["Si", 0.8333, 0.0, 0.4387], ["Si", 0.6667, 0.1667, 0.4387], ["Si", 0.8333, 0.5, 0.4387], ["Si", 0.0, 0.8333, 0.4387], ["Si", 0.0, 0.3333, 0.4387], ["C", 1.0, 0.5, 0.4249], ["C", 0.1667, 0.8333, 0.4249], ["C", 0.0, 0.0, 0.4249], ["C", 0.1667, 0.3333, 0.4249], ["C", 0.3333, 0.6667, 0.4249], ["C", 0.3333, 0.1667, 0.4249], ["C", 0.5, 0.5, 0.4249], ["C", 0.6667, 0.8333, 0.4249], ["C", 0.5, 1.0, 0.4249], ["C", 0.6667, 0.3333, 0.4249], ["C", 0.8333, 0.6667, 0.4249], ["C", 0.8333, 0.1667, 0.4249], ["Si", 1.0, 0.5, 0.3831], ["Si", 0.1667, 0.8333, 0.3831], ["Si", 0.0, 0.0, 0.3831], ["Si", 0.1667, 0.3333, 0.3831], ["Si", 0.3333, 0.6667, 0.3831], ["Si", 0.3333, 0.1667, 0.3831], ["Si", 0.5, 0.5, 0.3831], ["Si", 0.6667, 0.8333, 0.3831], ["Si", 0.5, 1.0, 0.3831], ["Si", 0.6667, 0.3333, 0.3831], ["Si", 0.8333, 0.6667, 0.3831], ["Si", 0.8333, 0.1667, 0.3831], ["C", 0.1667, 0.6667, 0.3691], ["C", 0.3333, 0.0, 0.3691], ["C", 0.1667, 0.1667, 0.3691], ["C", 0.3333, 0.5, 0.3691], ["C", 0.5, 0.8333, 0.3691], ["C", 0.5, 0.3333, 0.3691], ["C", 0.6667, 0.6667, 0.3691], ["C", 0.8333, 0.0, 0.3691], ["C", 0.6667, 0.1667, 0.3691], ["C", 0.8333, 0.5, 0.3691], ["C", 0.0, 0.8333, 0.3691], ["C", 0.0, 0.3333, 0.3691], ["H", 0.1667, 0.6667, 0.3455], ["H", 0.3333, 0.0, 0.3455], ["H", 0.1667, 0.1667, 0.3455], ["H", 0.3333, 0.5, 0.3455], ["H", 0.5, 0.8333, 0.3455], ["H", 0.5, 0.3333, 0.3455], ["H", 0.6667, 0.6667, 0.3455], ["H", 0.8333, 0.0, 0.3455], ["H", 0.6667, 0.1667, 0.3455], ["H", 0.8333, 0.5, 0.3455], ["H", 0.0, 0.8333, 0.3455], ["H", 0.0, 0.3333, 0.3455], ["Si", 0.0046, 0.5058, 0.9992], ["Si", 0.1703, 0.838, 0.0001], ["Si", 0.0023, 0.0022, 0.9995], ["Si", 0.1681, 0.3359, 0.9988], ["Si", 0.3353, 0.6731, 0.0007], ["Si", 0.3343, 0.1678, 0.0012], ["Si", 0.499, 0.5041, 0.9988], ["Si", 0.6672, 0.836, 0.999], ["Si", 0.4984, 0.9977, 0.0016], ["Si", 0.666, 0.3311, 0.998], ["Si", 0.8345, 0.6671, 0.9989], ["Si", 0.8354, 0.1711, 0.9984], ["C", 0.1677, 0.6703, 0.0142], ["C", 0.3343, 0.0023, 0.0151], ["C", 0.1669, 0.1691, 0.0136], ["C", 0.3329, 0.502, 0.0134], ["C", 0.5031, 0.8345, 0.015], ["C", 0.5031, 0.3375, 0.0128], ["C", 0.6677, 0.6685, 0.0127], ["C", 0.835, 0.0034, 0.0127], ["C", 0.6681, 0.1684, 0.0131], ["C", 0.8326, 0.4989, 0.0125], ["C", 0.0001, 0.8347, 0.0136], ["C", 0.002, 0.3366, 0.013], ["Si", 0.1666, 0.6671, 0.0556], ["Si", 0.3331, 0.0, 0.0561], ["Si", 0.1663, 0.167, 0.0555], ["Si", 0.3331, 0.5, 0.0553], ["Si", 0.5008, 0.8333, 0.056], ["Si", 0.5013, 0.3345, 0.0552], ["Si", 0.6668, 0.667, 0.055], ["Si", 0.8335, 0.0007, 0.055], ["Si", 0.6674, 0.1675, 0.0553], ["Si", 0.8328, 0.4995, 0.055], ["Si", 0.9998, 0.8336, 0.0553], ["Si", 0.0005, 0.3339, 0.0551], ["C", 0.1667, 0.5, 0.0694], ["C", 0.3333, 0.8333, 0.0694], ["C", 0.1667, 1.0, 0.0694], ["C", 0.3333, 0.3333, 0.0694], ["C", 0.5, 0.6667, 0.0694], ["C", 0.5, 0.1667, 0.0694], ["C", 0.6667, 0.5, 0.0694], ["C", 0.8333, 0.8333, 0.0694], ["C", 0.6667, 1.0, 0.0694], ["C", 0.8333, 0.3333, 0.0694], ["C", 0.0, 0.6667, 0.0694], ["C", 0.0, 0.1667, 0.0694], ["Si", 0.1667, 0.5, 0.1113], ["Si", 0.3333, 0.8333, 0.1113], ["Si", 0.1667, 1.0, 0.1113], ["Si", 0.3333, 0.3333, 0.1113], ["Si", 0.5, 0.6667, 0.1113], ["Si", 0.5, 0.1667, 0.1113], ["Si", 0.6667, 0.5, 0.1113], ["Si", 0.8333, 0.8333, 0.1113], ["Si", 0.6667, 1.0, 0.1113], ["Si", 0.8333, 0.3333, 0.1113], ["Si", 0.0, 0.6667, 0.1113], ["Si", 0.0, 0.1667, 0.1113], ["C", 0.1667, 0.6667, 0.1252], ["C", 0.3333, 0.0, 0.1252], ["C", 0.1667, 0.1667, 0.1252], ["C", 0.3333, 0.5, 0.1252], ["C", 0.5, 0.8333, 0.1252], ["C", 0.5, 0.3333, 0.1252], ["C", 0.6667, 0.6667, 0.1252], ["C", 0.8333, 0.0, 0.1252], ["C", 0.6667, 0.1667, 0.1252], ["C", 0.8333, 0.5, 0.1252], ["C", 0.0, 0.8333, 0.1252], ["C", 0.0, 0.3333, 0.1252], ["Si", 0.1667, 0.6667, 0.167], ["Si", 0.3333, 0.0, 0.167], ["Si", 0.1667, 0.1667, 0.167], ["Si", 0.3333, 0.5, 0.167], ["Si", 0.5, 0.8333, 0.167], ["Si", 0.5, 0.3333, 0.167], ["Si", 0.6667, 0.6667, 0.167], ["Si", 0.8333, 0.0, 0.167], ["Si", 0.6667, 0.1667, 0.167], ["Si", 0.8333, 0.5, 0.167], ["Si", 0.0, 0.8333, 0.167], ["Si", 0.0, 0.3333, 0.167], ["C", 1.0, 0.5, 0.1807], ["C", 0.1667, 0.8333, 0.1807], ["C", 0.0, 0.0, 0.1807], ["C", 0.1667, 0.3333, 0.1807], ["C", 0.3333, 0.6667, 0.1807], ["C", 0.3333, 0.1667, 0.1807], ["C", 0.5, 0.5, 0.1807], ["C", 0.6667, 0.8333, 0.1807], ["C", 0.5, 1.0, 0.1807], ["C", 0.6667, 0.3333, 0.1807], ["C", 0.8333, 0.6667, 0.1807], ["C", 0.8333, 0.1667, 0.1807], ["Si", 1.0, 0.5, 0.2226], ["Si", 0.1667, 0.8333, 0.2226], ["Si", 0.0, 0.0, 0.2226], ["Si", 0.1667, 0.3333, 0.2226], ["Si", 0.3333, 0.6667, 0.2226], ["Si", 0.3333, 0.1667, 0.2226], ["Si", 0.5, 0.5, 0.2226], ["Si", 0.6667, 0.8333, 0.2226], ["Si", 0.5, 1.0, 0.2226], ["Si", 0.6667, 0.3333, 0.2226], ["Si", 0.8333, 0.6667, 0.2226], ["Si", 0.8333, 0.1667, 0.2226], ["C", 0.1667, 0.6667, 0.2365], ["C", 0.3333, 0.0, 0.2365], ["C", 0.1667, 0.1667, 0.2365], ["C", 0.3333, 0.5, 0.2365], ["C", 0.5, 0.8333, 0.2365], ["C", 0.5, 0.3333, 0.2365], ["C", 0.6667, 0.6667, 0.2365], ["C", 0.8333, 0.0, 0.2365], ["C", 0.6667, 0.1667, 0.2365], ["C", 0.8333, 0.5, 0.2365], ["C", 0.0, 0.8333, 0.2365], ["C", 0.0, 0.3333, 0.2365], ["H", 0.1667, 0.6667, 0.2602], ["H", 0.3333, 0.0, 0.2602], ["H", 0.1667, 0.1667, 0.2602], ["H", 0.3333, 0.5, 0.2602], ["H", 0.5, 0.8333, 0.2602], ["H", 0.5, 0.3333, 0.2602], ["H", 0.6667, 0.6667, 0.2602], ["H", 0.8333, 0.0, 0.2602], ["H", 0.6667, 0.1667, 0.2602], ["H", 0.8333, 0.5, 0.2602], ["H", 0.0, 0.8333, 0.2602], ["H", 0.0, 0.3333, 0.2602], ["Mg", 0.8218, 0.6863, 0.7152], ["Mg", 0.6697, 0.1798, 0.6676], ["Al", 0.9485, 0.8895, 0.8896], ["O", 0.0502, 0.8534, 0.9137], ["O", 0.1739, 0.3548, 0.642], ["O", 0.4897, 0.1598, 0.6907], ["O", 0.6911, 0.5286, 0.6876], ["O", 0.6267, 0.6453, 0.7411], ["O", 0.3212, 0.5689, 0.7478], ["O", 0.4896, 0.9812, 0.9664], ["O", 0.8462, 0.1874, 0.9618], ["O", 0.3268, 0.1537, 0.6422], ["O", 0.5061, 0.8412, 0.7391], ["Al", 0.9785, 0.6877, 0.7681], ["Al", 0.1657, 0.5579, 0.7288], ["Al", 0.3562, 0.6924, 0.8745], ["Mg", 0.5439, 0.6056, 0.8881], ["O", 0.8877, 0.2869, 0.7939], ["O", 0.1767, 0.5198, 0.6907], ["O", 0.5991, 0.2687, 0.8047], ["Mg", 0.3522, 0.8564, 0.759], ["O", 0.0103, 0.8509, 0.7492], ["Mg", 0.8758, 0.7034, 0.8278], ["Mg", 0.523, 0.8477, 0.8193], ["Mg", 0.198, 0.0094, 0.9398], ["O", 0.8421, 0.6716, 0.9624], ["O", 0.1718, 0.6382, 0.869], ["O", 0.1463, 0.7, 0.7451], ["Al", 0.4818, 0.2645, 0.8837], ["O", 0.534, 0.7002, 0.7942], ["O", 0.3947, 0.1597, 0.9138], ["O", 0.671, 0.1792, 0.7465], ["O", 0.4575, 0.8745, 0.8579], ["O", 0.6884, 0.354, 0.6419], ["Al", 0.505, 0.159, 0.7295], ["Mg", 0.0178, 0.6888, 0.9415], ["Mg", 0.1672, 0.1691, 0.6653], ["Mg", 0.1657, 0.8677, 0.7174], ["O", 0.4071, 0.2972, 0.8524], ["O", 0.0826, 0.2004, 0.8485], ["O", 0.6578, 0.0271, 0.802], ["Mg", 0.0292, 0.4863, 0.8148], ["O", 0.343, 0.6837, 0.965], ["O", 0.0048, 0.0058, 0.9623], ["O", 0.7908, 0.6858, 0.7887], ["O", 0.4871, 0.0077, 0.6427], ["Mg", 0.6935, 0.0043, 0.7315], ["O", 0.7995, 0.9346, 0.7562], ["O", 0.685, 0.0114, 0.6888], ["O", 0.4128, 0.5869, 0.854], ["O", 0.9926, 0.5119, 0.6422], ["Al", 0.9982, 0.8457, 0.6655], ["Mg", 0.1259, 0.2849, 0.7148], ["O", 0.1579, 0.8435, 0.6408], ["O", 0.8398, 0.5367, 0.7483], ["O", 0.3513, 0.3036, 0.7963], ["O", 0.9877, 0.6915, 0.6877], ["O", 0.5876, 0.0077, 0.912], ["O", 0.9214, 0.4028, 0.8497], ["O", 0.3156, 0.8562, 0.6882], ["O", 0.1977, 0.4618, 0.8032], ["O", 0.4804, 0.6604, 0.6889], ["Mg", 0.4972, 0.3606, 0.6919], ["O", 0.8442, 0.6752, 0.6409], ["O", 0.3383, 0.1685, 0.9654], ["O", 0.1161, 0.1694, 0.7495], ["O", 0.3066, 0.3514, 0.6906], ["O", 0.5895, 0.1987, 0.8672], ["Mg", 0.7264, 0.3579, 0.8425], ["Mg", 0.4898, 0.3407, 0.9439], ["Mg", 0.642, 0.4826, 0.7633], ["Mg", 0.3128, 0.2059, 0.7585], ["O", 0.9596, 0.0521, 0.9031], ["O", 0.8311, 0.1622, 0.6417], ["Al", 0.8282, 0.5086, 0.667], ["Mg", 0.0022, 0.1723, 0.9418], ["Mg", 0.5076, 0.84, 0.941], ["O", 0.1723, 0.8449, 0.9643], ["O", 0.7692, 0.734, 0.8989], ["O", 0.9918, 0.9936, 0.6412], ["O", 0.6694, 0.8371, 0.9625], ["O", 0.6573, 0.3153, 0.9597], ["O", 0.0313, 0.6772, 0.8058], ["O", 0.3323, 0.7706, 0.7986], ["O", 0.8345, 0.3625, 0.6881], ["O", 0.3277, 0.663, 0.6427], ["O", 0.8433, 0.8459, 0.6858], ["Al", 0.0969, 0.0521, 0.8317], ["O", 0.4834, 0.5133, 0.6427], ["O", 0.0059, 0.517, 0.963], ["Al", 0.0086, 0.484, 0.8825], ["Mg", 0.8469, 0.3718, 0.7304], ["O", 0.344, 0.0292, 0.7471], ["Al", 0.8332, 0.0056, 0.6695], ["Al", 0.4875, 0.6765, 0.7272], ["O", 0.9976, 0.33, 0.902], ["Al", 0.9837, 0.994, 0.7622], ["O", 0.9825, 0.8886, 0.8511], ["Al", 0.6057, 0.0411, 0.8751], ["Al", 0.7688, 0.5648, 0.893], ["Mg", 0.4925, 0.8489, 0.6715], ["Al", 0.3282, 0.5072, 0.6674], ["O", 0.4188, 0.6648, 0.9093], ["Mg", 0.0701, 0.2997, 0.7758], ["O", 0.0342, 0.382, 0.7394], ["O", 0.1692, 0.3374, 0.9618], ["Mg", 0.8556, 0.1109, 0.8198], ["O", 0.7824, 0.0861, 0.8605], ["Mg", 0.5278, 0.1149, 0.9371], ["Mg", 0.1616, 0.6803, 0.6665], ["O", 0.8996, 0.5245, 0.9074], ["Mg", 0.9891, 0.3392, 0.6661], ["Mg", 0.661, 0.675, 0.6649], ["Mg", 0.3242, 0.5219, 0.9449], ["Al", 0.6915, 0.7607, 0.7729], ["Al", 0.332, 0.0118, 0.6672], ["O", 0.2558, 0.0333, 0.8233], ["Mg", 0.297, 0.3923, 0.8347], ["Al", 0.4156, 0.2154, 0.8192], ["O", 0.1626, 0.9934, 0.6853], ["O", 0.676, 0.8514, 0.6425], ["Mg", 0.2237, 0.823, 0.8284], ["O", 0.5812, 0.4417, 0.9021], ["O", 0.993, 0.0459, 0.8002], ["O", 0.5032, 0.3201, 0.7381], ["O", 0.7621, 0.5494, 0.8545], ["Mg", 0.8576, 0.3577, 0.941], ["Al", 0.6957, 0.1907, 0.7868], ["Mg", 0.828, 0.8276, 0.944], ["Al", 0.3454, 0.6147, 0.7872], ["O", 0.9911, 0.165, 0.6854], ["O", 0.485, 0.4997, 0.9622], ["Al", 0.9552, 0.1786, 0.8785]]}, "structure_after_r2scan": {"lattice_angstrom": [[9.228, 5.328, 0.0], [-9.228, 5.328, 0.0], [0.0, 0.0, 45.247]], "sites_fractional": [["Si", 0.9973, 0.5015, 0.6056], ["Si", 0.1647, 0.8345, 0.6045], ["Si", 0.9975, 0.9981, 0.6047], ["Si", 0.1674, 0.337, 0.6055], ["Si", 0.3323, 0.6654, 0.606], ["Si", 0.3335, 0.1644, 0.6063], ["Si", 0.4955, 0.4995, 0.6065], ["Si", 0.6676, 0.8358, 0.6061], ["Si", 0.4968, 0.0001, 0.606], ["Si", 0.6689, 0.3364, 0.6062], ["Si", 0.8343, 0.667, 0.6046], ["Si", 0.8316, 0.1646, 0.6055], ["C", 0.1662, 0.6671, 0.5922], ["C", 0.3323, 0.9996, 0.5913], ["C", 0.1665, 0.1677, 0.5928], ["C", 0.3324, 0.5008, 0.5913], ["C", 0.4993, 0.8337, 0.5928], ["C", 0.4994, 0.3337, 0.5931], ["C", 0.6653, 0.6665, 0.5927], ["C", 0.8327, 0.0, 0.5913], ["C", 0.6651, 0.1667, 0.5924], ["C", 0.8329, 0.501, 0.5911], ["C", 0.9989, 0.8337, 0.5908], ["C", 0.9986, 0.3341, 0.5924], ["Si", 0.1666, 0.6665, 0.5502], ["Si", 0.3334, 1.0, 0.5499], ["Si", 0.1668, 0.1669, 0.5504], ["Si", 0.3332, 0.5002, 0.5499], ["Si", 0.4998, 0.8333, 0.5504], ["Si", 0.4999, 0.3334, 0.5506], ["Si", 0.6661, 0.6664, 0.5504], ["Si", 0.833, 0.9998, 0.5498], ["Si", 0.6662, 0.1665, 0.5504], ["Si", 0.8332, 0.5, 0.5498], ["Si", 0.9997, 0.8333, 0.5495], ["Si", 0.9997, 0.3335, 0.5503], ["C", 0.1667, 0.5, 0.5362], ["C", 0.3333, 0.8333, 0.5362], ["C", 0.1667, 1.0, 0.5362], ["C", 0.3333, 0.3333, 0.5362], ["C", 0.5, 0.6667, 0.5362], ["C", 0.5, 0.1667, 0.5362], ["C", 0.6667, 0.5, 0.5362], ["C", 0.8333, 0.8333, 0.5362], ["C", 0.6667, 1.0, 0.5362], ["C", 0.8333, 0.3333, 0.5362], ["C", 0.0, 0.6667, 0.5362], ["C", 0.0, 0.1667, 0.5362], ["Si", 0.1667, 0.5, 0.4944], ["Si", 0.3333, 0.8333, 0.4944], ["Si", 0.1667, 1.0, 0.4944], ["Si", 0.3333, 0.3333, 0.4944], ["Si", 0.5, 0.6667, 0.4944], ["Si", 0.5, 0.1667, 0.4944], ["Si", 0.6667, 0.5, 0.4944], ["Si", 0.8333, 0.8333, 0.4944], ["Si", 0.6667, 1.0, 0.4944], ["Si", 0.8333, 0.3333, 0.4944], ["Si", 0.0, 0.6667, 0.4944], ["Si", 0.0, 0.1667, 0.4944], ["C", 0.1667, 0.6667, 0.4804], ["C", 0.3333, 0.0, 0.4804], ["C", 0.1667, 0.1667, 0.4804], ["C", 0.3333, 0.5, 0.4804], ["C", 0.5, 0.8333, 0.4804], ["C", 0.5, 0.3333, 0.4804], ["C", 0.6667, 0.6667, 0.4804], ["C", 0.8333, 0.0, 0.4804], ["C", 0.6667, 0.1667, 0.4804], ["C", 0.8333, 0.5, 0.4804], ["C", 0.0, 0.8333, 0.4804], ["C", 0.0, 0.3333, 0.4804], ["Si", 0.1667, 0.6667, 0.4387], ["Si", 0.3333, 0.0, 0.4387], ["Si", 0.1667, 0.1667, 0.4387], ["Si", 0.3333, 0.5, 0.4387], ["Si", 0.5, 0.8333, 0.4387], ["Si", 0.5, 0.3333, 0.4387], ["Si", 0.6667, 0.6667, 0.4387], ["Si", 0.8333, 0.0, 0.4387], ["Si", 0.6667, 0.1667, 0.4387], ["Si", 0.8333, 0.5, 0.4387], ["Si", 0.0, 0.8333, 0.4387], ["Si", 0.0, 0.3333, 0.4387], ["C", 1.0, 0.5, 0.4249], ["C", 0.1667, 0.8333, 0.4249], ["C", 0.0, 0.0, 0.4249], ["C", 0.1667, 0.3333, 0.4249], ["C", 0.3333, 0.6667, 0.4249], ["C", 0.3333, 0.1667, 0.4249], ["C", 0.5, 0.5, 0.4249], ["C", 0.6667, 0.8333, 0.4249], ["C", 0.5, 1.0, 0.4249], ["C", 0.6667, 0.3333, 0.4249], ["C", 0.8333, 0.6667, 0.4249], ["C", 0.8333, 0.1667, 0.4249], ["Si", 1.0, 0.5, 0.3831], ["Si", 0.1667, 0.8333, 0.3831], ["Si", 0.0, 0.0, 0.3831], ["Si", 0.1667, 0.3333, 0.3831], ["Si", 0.3333, 0.6667, 0.3831], ["Si", 0.3333, 0.1667, 0.3831], ["Si", 0.5, 0.5, 0.3831], ["Si", 0.6667, 0.8333, 0.3831], ["Si", 0.5, 1.0, 0.3831], ["Si", 0.6667, 0.3333, 0.3831], ["Si", 0.8333, 0.6667, 0.3831], ["Si", 0.8333, 0.1667, 0.3831], ["C", 0.1667, 0.6667, 0.3691], ["C", 0.3333, 0.0, 0.3691], ["C", 0.1667, 0.1667, 0.3691], ["C", 0.3333, 0.5, 0.3691], ["C", 0.5, 0.8333, 0.3691], ["C", 0.5, 0.3333, 0.3691], ["C", 0.6667, 0.6667, 0.3691], ["C", 0.8333, 0.0, 0.3691], ["C", 0.6667, 0.1667, 0.3691], ["C", 0.8333, 0.5, 0.3691], ["C", 0.0, 0.8333, 0.3691], ["C", 0.0, 0.3333, 0.3691], ["H", 0.1667, 0.6667, 0.3455], ["H", 0.3333, 0.0, 0.3455], ["H", 0.1667, 0.1667, 0.3455], ["H", 0.3333, 0.5, 0.3455], ["H", 0.5, 0.8333, 0.3455], ["H", 0.5, 0.3333, 0.3455], ["H", 0.6667, 0.6667, 0.3455], ["H", 0.8333, 0.0, 0.3455], ["H", 0.6667, 0.1667, 0.3455], ["H", 0.8333, 0.5, 0.3455], ["H", 0.0, 0.8333, 0.3455], ["H", 0.0, 0.3333, 0.3455], ["Si", 0.0054, 0.5041, 0.0001], ["Si", 0.1699, 0.8352, 0.0009], ["Si", 0.0009, 0.9989, 0.9998], ["Si", 0.1666, 0.3322, 0.9991], ["Si", 0.3344, 0.6692, 0.0009], ["Si", 0.3315, 0.1648, 0.001], ["Si", 0.4992, 0.4995, 0.999], ["Si", 0.6664, 0.8322, 0.9996], ["Si", 0.4967, 0.9942, 0.0013], ["Si", 0.6666, 0.328, 0.9988], ["Si", 0.8351, 0.665, 0.9991], ["Si", 0.8347, 0.1678, 0.9987], ["C", 0.1684, 0.6682, 0.0147], ["C", 0.3342, 0.0008, 0.015], ["C", 0.1655, 0.1662, 0.0139], ["C", 0.3331, 0.499, 0.0134], ["C", 0.5018, 0.8317, 0.0149], ["C", 0.5022, 0.3335, 0.0128], ["C", 0.6674, 0.6651, 0.0128], ["C", 0.8338, 0.0006, 0.0129], ["C", 0.6669, 0.1644, 0.0132], ["C", 0.8328, 0.4969, 0.0127], ["C", 0.9999, 0.8324, 0.0139], ["C", 0.0011, 0.334, 0.0132], ["Si", 0.1669, 0.6668, 0.0559], ["Si", 0.3332, 0.9999, 0.056], ["Si", 0.166, 0.1664, 0.0555], ["Si", 0.3331, 0.4995, 0.0553], ["Si", 0.5005, 0.8328, 0.0559], ["Si", 0.5009, 0.3336, 0.0552], ["Si", 0.6666, 0.6662, 0.0551], ["Si", 0.8333, 0.0003, 0.0551], ["Si", 0.667, 0.1665, 0.0553], ["Si", 0.8327, 0.4992, 0.0551], ["Si", 0.9998, 0.8333, 0.0554], ["Si", 0.0003, 0.3334, 0.0552], ["C", 0.1667, 0.5, 0.0694], ["C", 0.3333, 0.8333, 0.0694], ["C", 0.1667, 1.0, 0.0694], ["C", 0.3333, 0.3333, 0.0694], ["C", 0.5, 0.6667, 0.0694], ["C", 0.5, 0.1667, 0.0694], ["C", 0.6667, 0.5, 0.0694], ["C", 0.8333, 0.8333, 0.0694], ["C", 0.6667, 1.0, 0.0694], ["C", 0.8333, 0.3333, 0.0694], ["C", 0.0, 0.6667, 0.0694], ["C", 0.0, 0.1667, 0.0694], ["Si", 0.1667, 0.5, 0.1113], ["Si", 0.3333, 0.8333, 0.1113], ["Si", 0.1667, 1.0, 0.1113], ["Si", 0.3333, 0.3333, 0.1113], ["Si", 0.5, 0.6667, 0.1113], ["Si", 0.5, 0.1667, 0.1113], ["Si", 0.6667, 0.5, 0.1113], ["Si", 0.8333, 0.8333, 0.1113], ["Si", 0.6667, 1.0, 0.1113], ["Si", 0.8333, 0.3333, 0.1113], ["Si", 0.0, 0.6667, 0.1113], ["Si", 0.0, 0.1667, 0.1113], ["C", 0.1667, 0.6667, 0.1252], ["C", 0.3333, 0.0, 0.1252], ["C", 0.1667, 0.1667, 0.1252], ["C", 0.3333, 0.5, 0.1252], ["C", 0.5, 0.8333, 0.1252], ["C", 0.5, 0.3333, 0.1252], ["C", 0.6667, 0.6667, 0.1252], ["C", 0.8333, 0.0, 0.1252], ["C", 0.6667, 0.1667, 0.1252], ["C", 0.8333, 0.5, 0.1252], ["C", 0.0, 0.8333, 0.1252], ["C", 0.0, 0.3333, 0.1252], ["Si", 0.1667, 0.6667, 0.167], ["Si", 0.3333, 0.0, 0.167], ["Si", 0.1667, 0.1667, 0.167], ["Si", 0.3333, 0.5, 0.167], ["Si", 0.5, 0.8333, 0.167], ["Si", 0.5, 0.3333, 0.167], ["Si", 0.6667, 0.6667, 0.167], ["Si", 0.8333, 0.0, 0.167], ["Si", 0.6667, 0.1667, 0.167], ["Si", 0.8333, 0.5, 0.167], ["Si", 0.0, 0.8333, 0.167], ["Si", 0.0, 0.3333, 0.167], ["C", 1.0, 0.5, 0.1807], ["C", 0.1667, 0.8333, 0.1807], ["C", 0.0, 0.0, 0.1807], ["C", 0.1667, 0.3333, 0.1807], ["C", 0.3333, 0.6667, 0.1807], ["C", 0.3333, 0.1667, 0.1807], ["C", 0.5, 0.5, 0.1807], ["C", 0.6667, 0.8333, 0.1807], ["C", 0.5, 1.0, 0.1807], ["C", 0.6667, 0.3333, 0.1807], ["C", 0.8333, 0.6667, 0.1807], ["C", 0.8333, 0.1667, 0.1807], ["Si", 1.0, 0.5, 0.2226], ["Si", 0.1667, 0.8333, 0.2226], ["Si", 0.0, 0.0, 0.2226], ["Si", 0.1667, 0.3333, 0.2226], ["Si", 0.3333, 0.6667, 0.2226], ["Si", 0.3333, 0.1667, 0.2226], ["Si", 0.5, 0.5, 0.2226], ["Si", 0.6667, 0.8333, 0.2226], ["Si", 0.5, 1.0, 0.2226], ["Si", 0.6667, 0.3333, 0.2226], ["Si", 0.8333, 0.6667, 0.2226], ["Si", 0.8333, 0.1667, 0.2226], ["C", 0.1667, 0.6667, 0.2365], ["C", 0.3333, 0.0, 0.2365], ["C", 0.1667, 0.1667, 0.2365], ["C", 0.3333, 0.5, 0.2365], ["C", 0.5, 0.8333, 0.2365], ["C", 0.5, 0.3333, 0.2365], ["C", 0.6667, 0.6667, 0.2365], ["C", 0.8333, 0.0, 0.2365], ["C", 0.6667, 0.1667, 0.2365], ["C", 0.8333, 0.5, 0.2365], ["C", 0.0, 0.8333, 0.2365], ["C", 0.0, 0.3333, 0.2365], ["H", 0.1667, 0.6667, 0.2602], ["H", 0.3333, 0.0, 0.2602], ["H", 0.1667, 0.1667, 0.2602], ["H", 0.3333, 0.5, 0.2602], ["H", 0.5, 0.8333, 0.2602], ["H", 0.5, 0.3333, 0.2602], ["H", 0.6667, 0.6667, 0.2602], ["H", 0.8333, 0.0, 0.2602], ["H", 0.6667, 0.1667, 0.2602], ["H", 0.8333, 0.5, 0.2602], ["H", 0.0, 0.8333, 0.2602], ["H", 0.0, 0.3333, 0.2602], ["Mg", 0.8255, 0.6777, 0.715], ["Mg", 0.6701, 0.1707, 0.6672], ["Al", 0.9555, 0.8692, 0.8896], ["O", 0.0679, 0.8434, 0.9127], ["O", 0.1745, 0.3488, 0.6422], ["O", 0.4898, 0.1491, 0.6908], ["O", 0.6924, 0.5193, 0.6878], ["O", 0.6273, 0.6309, 0.7405], ["O", 0.3216, 0.5505, 0.7475], ["O", 0.4866, 0.9751, 0.966], ["O", 0.845, 0.1838, 0.9618], ["O", 0.3272, 0.1472, 0.6425], ["O", 0.5078, 0.8241, 0.74], ["Al", 0.9833, 0.6672, 0.767], ["Al", 0.1663, 0.5404, 0.7285], ["Al", 0.3605, 0.6689, 0.8745], ["Mg", 0.5474, 0.5851, 0.8893], ["O", 0.888, 0.2613, 0.7935], ["O", 0.1771, 0.5104, 0.6903], ["O", 0.5963, 0.2346, 0.8061], ["Mg", 0.3523, 0.8385, 0.7593], ["O", 0.0106, 0.8303, 0.7487], ["Mg", 0.8722, 0.6784, 0.827], ["Mg", 0.5221, 0.8259, 0.8189], ["Mg", 0.2184, 0.9998, 0.9389], ["O", 0.8451, 0.6699, 0.9627], ["O", 0.1773, 0.6221, 0.8678], ["O", 0.1479, 0.6823, 0.7451], ["Al", 0.4902, 0.2418, 0.8844], ["O", 0.5324, 0.6763, 0.7945], ["O", 0.4119, 0.1413, 0.9155], ["O", 0.6702, 0.1609, 0.7464], ["O", 0.4709, 0.8508, 0.8589], ["O", 0.6883, 0.3474, 0.6421], ["Al", 0.505, 0.1433, 0.7295], ["Mg", 0.0215, 0.6853, 0.9425], ["Mg", 0.1674, 0.1611, 0.6647], ["Mg", 0.1672, 0.8535, 0.7167], ["O", 0.4102, 0.2657, 0.8532], ["O", 0.0918, 0.1756, 0.8486], ["O", 0.6602, 0.0015, 0.8013], ["Mg", 0.0288, 0.4606, 0.814], ["O", 0.3413, 0.6745, 0.9651], ["O", 0.9983, 0.9991, 0.963], ["O", 0.7874, 0.6659, 0.7883], ["O", 0.4866, 0.0009, 0.6427], ["Mg", 0.6942, 0.986, 0.7311], ["O", 0.8015, 0.9173, 0.7561], ["O", 0.6848, 0.0014, 0.6888], ["O", 0.4117, 0.5557, 0.8555], ["O", 0.9919, 0.5056, 0.6424], ["Al", 0.9988, 0.8382, 0.6654], ["Mg", 0.1272, 0.2668, 0.715], ["O", 0.1585, 0.8386, 0.641], ["O", 0.8424, 0.5175, 0.748], ["O", 0.3417, 0.2669, 0.798], ["O", 0.9895, 0.6838, 0.6878], ["O", 0.6035, 0.9886, 0.9126], ["O", 0.9264, 0.3801, 0.8493], ["O", 0.3163, 0.8474, 0.6881], ["O", 0.1994, 0.4391, 0.803], ["O", 0.4807, 0.6509, 0.6886], ["Mg", 0.4983, 0.3489, 0.6919], ["O", 0.8451, 0.6696, 0.6412], ["O", 0.3298, 0.1662, 0.9653], ["O", 0.1168, 0.1496, 0.7496], ["O", 0.308, 0.3423, 0.6906], ["O", 0.6021, 0.1778, 0.8693], ["Mg", 0.7296, 0.3318, 0.8426], ["Mg", 0.4921, 0.3268, 0.9446], ["Mg", 0.6482, 0.4722, 0.7618], ["Mg", 0.313, 0.185, 0.7591], ["O", 0.9607, 0.0295, 0.9032], ["O", 0.8314, 0.1561, 0.6418], ["Al", 0.829, 0.4993, 0.6669], ["Mg", 0.0021, 0.1654, 0.9417], ["Mg", 0.5055, 0.8269, 0.9417], ["O", 0.1734, 0.839, 0.9653], ["O", 0.7767, 0.7132, 0.899], ["O", 0.9905, 0.9868, 0.6414], ["O", 0.6676, 0.8293, 0.9632], ["O", 0.6625, 0.3114, 0.9605], ["O", 0.0276, 0.6504, 0.805], ["O", 0.33, 0.7476, 0.7989], ["O", 0.8355, 0.3529, 0.688], ["O", 0.3284, 0.6573, 0.6427], ["O", 0.844, 0.8377, 0.686], ["Al", 0.0995, 0.0251, 0.8312], ["O", 0.4832, 0.507, 0.6426], ["O", 0.0097, 0.5165, 0.9639], ["Al", 0.015, 0.4633, 0.8818], ["Mg", 0.8476, 0.3527, 0.7301], ["O", 0.345, 0.012, 0.7472], ["Al", 0.8335, 0.9969, 0.6691], ["Al", 0.4874, 0.6609, 0.7269], ["O", 0.0123, 0.3121, 0.9007], ["Al", 0.9845, 0.9729, 0.7619], ["O", 0.9822, 0.863, 0.8509], ["Al", 0.6168, 0.0179, 0.8755], ["Al", 0.7722, 0.5429, 0.8923], ["Mg", 0.4928, 0.8392, 0.6707], ["Al", 0.329, 0.4984, 0.667], ["O", 0.421, 0.6466, 0.9099], ["Mg", 0.0718, 0.279, 0.7755], ["O", 0.0359, 0.3643, 0.7394], ["O", 0.1656, 0.3321, 0.9623], ["Mg", 0.8569, 0.0838, 0.8189], ["O", 0.791, 0.0635, 0.86], ["Mg", 0.561, 0.1118, 0.9367], ["Mg", 0.1627, 0.6721, 0.6661], ["O", 0.9033, 0.5025, 0.9069], ["Mg", 0.991, 0.3312, 0.666], ["Mg", 0.6621, 0.6664, 0.6648], ["Mg", 0.3258, 0.5117, 0.9457], ["Al", 0.6902, 0.7434, 0.7728], ["Al", 0.3318, 0.0031, 0.667], ["O", 0.2553, 0.0001, 0.8241], ["Mg", 0.3004, 0.3639, 0.8351], ["Al", 0.4134, 0.1824, 0.8199], ["O", 0.1633, 0.9853, 0.6856], ["O", 0.676, 0.8446, 0.6426], ["Mg", 0.2145, 0.7879, 0.8292], ["O", 0.5852, 0.4215, 0.9022], ["O", 0.9938, 0.0187, 0.8001], ["O", 0.5036, 0.304, 0.7389], ["O", 0.7637, 0.5235, 0.854], ["Mg", 0.8631, 0.3595, 0.9428], ["Al", 0.6954, 0.165, 0.7866], ["Mg", 0.8273, 0.8243, 0.9443], ["Al", 0.3448, 0.5933, 0.787], ["O", 0.991, 0.1552, 0.6854], ["O", 0.4866, 0.4895, 0.9623], ["Al", 0.9643, 0.157, 0.8777]]}, "definitions": "The barrier for holes is the channel's valence edge less the insulator's, and that for electrons is the insulator's conduction edge less the channel's. By our own rule, the glass's valence edge passes over one filled level for every 20 anions, which in oxides usually puts it 0.2 to 0.7 eV under the highest, and with nitrogen can put it further. Its conduction edge passes over up to as many empty levels that are spread over fewer than ten atoms.", "run_times": ["r²SCAN and HSE06 on the channel's crystal (8 atoms): 8 s on 16 vCPUs (Intel Xeon).", "melt, quench and vibrations of the glass with PET-MAD, 6 runs (132 atoms): 1,480 to 3,333 s each on 4 vCPUs (AMD EPYC, Intel Xeon).", "r²SCAN relaxation of the glass in the DFT code, 6 runs (132 atoms): 103 to 296 s each on 16 vCPUs (AMD EPYC).", "levels of the glass in the DFT code, once with HSE06 and twice with dielectric-dependent PBE0, 6 runs (132 atoms): 271 to 443 s each on 16 vCPUs (AMD EPYC).", "melt and quench of the insulator on the channel with PET-MAD, 10 runs (301 atoms): 919 to 1,281 s each on 16 vCPUs (AMD EPYC, Intel Xeon).", "r²SCAN relaxation of the stack in the DFT code, 10 runs (397 atoms): 138 to 260 s each on 16 vCPUs (AMD EPYC, Intel Xeon)."]}